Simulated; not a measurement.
{"formula": "Ca2Rh4ZnSb3", "space_group": "P-4m2", "property": "Mössbauer parameters", "of": {"nucleus": "121Sb"}, "method": {"name": "r²SCAN", "program": "dft", "known_error": "In our tests its isomer shifts missed 16 measured ones by 0.5 mm/s on average, and its quadrupole couplings missed 83 measured ones of various elements, three of them Sb's, by 10% in the median."}, "notes": ["The parameters are for atoms at rest. Velocities are for the γ ray of 37.13 keV. The coupling is eQVzz, for the ground level's tabulated quadrupole moment Q of −543 mb (Stone, IAEA, INDC(NDS)-0833, 2021). A site's number counts its element's sites in the structure's order.", "The isomer shift is against InSb, from the density at the nucleus by a straight line that is fitted to the measured shifts of 16 sites. In our tests that line put InSb itself at +0.47 mm/s, and not at zero. How well it ranks similar crystals hasn't been tested.", "Spin–orbit coupling is left out, which can move the gradients at and beside Sb. In our tests it moved some heavy elements' by next to nothing, and Bi's in Bi₂Se₃ by over half."], "structure": {"cell": {"a": 4.318, "c": 10.844}, "sites": [["Ca", "2g", 0, 0.5, 0.258], ["Rh", "1a", 0, 0, 0], ["Rh", "1b", 0.5, 0.5, 0], ["Rh", "2g", 0, 0.5, 0.6292], ["Zn", "1c", 0.5, 0.5, 0.5], ["Sb", "1d", 0, 0, 0.5], ["Sb", "2g", 0, 0.5, 0.8639]], "relaxed_in": "r²SCAN", "starting_structure": "a calculated one from the Alexandria database"}, "values": {"sites": {"Sb1": {"isomer_shift_mm_per_s": 2.02, "quadrupole_coupling_mm_per_s": 3.27, "Vzz_1e21_V_per_m2": -7.45, "asymmetry": 0, "Vzz_axis": "along c"}, "Sb2": {"isomer_shift_mm_per_s": 2.03, "quadrupole_coupling_mm_per_s": 4.28, "Vzz_1e21_V_per_m2": -9.77, "asymmetry": 0.27, "Vzz_axis": "along c (towards a neighbouring Rh)"}}, "mean_isomer_shift_mm_per_s": 2.02}, "ground_state": {"method": "r²SCAN", "program": "dft", "energy_above_hull_meV_per_atom": 38, "magnetic_order": "none"}, "notes_on_the_results": {"notes": ["By Löwdin's projections, Sb1's valence shell holds 1.55 s and 3.69 p electrons, of which the p orbital along the axis of Vzz holds 1.24 electrons, and the two across it 1.22 each on average; Sb2's valence shell holds 1.52 s and 3.49 p electrons, of which the p orbital along the axis of Vzz holds 1.17 electrons, and the two across it 1.16 each on average. These counts move charge from anions to cations, so they compare only between sites with like neighbours, and to about 0.03 electron. In our tests an imbalance of under 0.2 electron followed the gradient poorly. In a few test crystals an s electron was worth about −19 mm/s of shift, and a p electron +1."]}, "run_times": {"this_property": ["r²SCAN single point with electric field gradients, 2 runs (10 atoms): 20 s (968 k-points) and 29 s (1,960 k-points) on 16 vCPUs (AMD EPYC).", "r²SCAN single point (10 atoms, 432 k-points): 51 s on 4 vCPUs (AMD EPYC).", "Together these used 16 vCPU-minutes."]}}